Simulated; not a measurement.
{"formula": "Sm3DyHo4", "space_group": "Pmn2_1", "property": "magnetic ground state among collinear orders", "method": {"name": "r²SCAN", "program": "our DFT code", "known_error": "On metals with no moment on V to Ni or in an f shell in our tests, it told rightly whether a magnet has a net moment or is an antiferromagnet in 4 of 7, gave moments to 7 of 18 that have no magnetic order, and made weak magnets' moments several times too large. Its competing phases and elements may have used any of our builds. Put on one zero, their energies agreed within 0.13 meV per atom in nine of ten, but about one magnetic run in fifty ended in another state."}, "notes": ["The moments are spins alone, and a site's is that within a sphere whose radius is about 0.4 of its atom's shortest bond.", "A label such as Sm1 counts that element's sites, in the structure's order.", "The polarisation is averaged over about 0.1 eV.", "Sm, Dy and Ho are calculated as trivalent, with their 4f electrons held in the core, so those moments and levels are left out. Their PAW files are pslibrary's, regenerated with an added f projector that was set by agreement with VASP."], "caution": "Some of these results are doubtful; see the notes after them.", "values": {"magnetic_order_without_4f_moments": "ferromagnetic", "kind_of_order_is_decided_in_this_method": false, "net_moment_without_4f_moments_μB_per_formula_unit": 4.62, "magnetisation_without_4f_moments_T": 0.2, "site_moments_without_4f_moments_μB": {"Sm1": 0.34, "Sm2": 0.34, "Dy": 0.34, "Ho1": 0.34, "Ho2": 0.34, "Ho3": 0.33}, "spin_polarisation_at_fermi_level_percent_without_4f_moments": 7, "list_of_orders": [{"order": "parallel spins", "energy_meV_per_magnetic_atom": 0}, {"order": "spins opposed in none of the Dy–Ho1 pairs at 3.68 Å and all of the Dy–Sm1 pairs at 5.79 Å (0.2 μB on only 1/3 of the Sm, 0.2 μB on Dy and 0.2 μB on only half of the Ho)", "energy_meV_per_magnetic_atom": 6.5}, {"order": "spins opposed in all of the Dy–Ho1 pairs at 3.68 Å (0.1 μB on Sm)", "energy_meV_per_magnetic_atom": 9.0}]}, "structure": {"cell": {"a": 11.573, "b": 7.259, "c": 6.284}, "sites": [["Sm", "2a", 0, 0.1276, 0], ["Sm", "4b", 0.2493, 0.1277, 0.3383], ["Dy", "2a", 0, 0.871, 0.5016], ["Ho", "2a", 0, 0.3782, 0.5069], ["Ho", "2a", 0, 0.6219, 0.0046], ["Ho", "4b", 0.2487, 0.622, 0.3358]], "relaxed_in": "r²SCAN", "starting_structure": "a calculated one from the Alexandria database"}, "ground_state": {"method": "r²SCAN", "program": "our DFT code", "energy_above_hull_meV_per_atom": null}, "notes_on_the_results": {"notes": ["By their coarse meshes of k-points, the list's energies can be several meV off.", "Its only moments lie outside the 4f shells of Sm, Dy and Ho. The real crystal's order would be set by the 4f moments, which are left out.", "The magnetic order is undecided, since the lowest states are too close to rank with confidence. One of them has opposed spins and no net moment, and the values are for another. DFT often gives a metal weak moments, outside its 4f shells, that the real one lacks, so this one's may not be real. In the real crystal, ordered 4f spins can induce such weak moments, and set their order.", "This is the lowest state found from 47 collinear starts. The list's distances and energies, per Sm or Dy or Ho atom, are from rougher runs with fewer k-points, on the structure relaxed from parallel spins. With the two compared states relaxed and with the full k-points, the best other state lies 4.0 meV per Sm or Dy or Ho atom higher. The list leaves out further states, from +9.1 up.", "Its lanthanide's own metal may have a lower magnetic order or stacking than we have counted, which could raise the energy above the hull slightly."]}}